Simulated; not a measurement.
{"formula": "V2O2(OH)3", "space_group": "Cm", "property": "magnetocrystalline anisotropy and orbital moments", "method": {"name": "r²SCAN with spin–orbit coupling, in the projected form, by second variation, without the spins' canting", "program": "dft", "known_error": "Our tests hardly cover such a crystal, and so don't give its error. r²SCAN has no unique form for spins that can tilt. On 60 random magnets with small cells, in the DFT code but with older PAW data and coarser k-meshes, the spin–orbit part in its multicollinear form, which we trust less, differed from the projected form's by a median of 21%, and had the other sign for 6."}, "notes": ["In the calculated order, spins are opposed in all of the V1–V1 pairs at 3.00 Å and in all of the V2–V2 pairs at 3.00 Å. An element's sites are numbered as they come in the structure. The real crystal's pattern can be another.", "The anisotropy is for 0 K, and includes the dipolar energy. We haven't tested the orbital moments against measurements.", "The remaining notes are on the crystal's structure and ground state.", "In our tests on oxides, the gap in r²SCAN with a U missed measured ones by 0.5 eV on average, and was about as often too wide as too narrow.", "r²SCAN+U+rVV10 can choose the wrong magnetic order, or give one to a crystal that really has none."], "caution": "Some of these results are doubtful; see the notes after them.", "structure": {"cell": {"a": 12.123, "b": 2.996, "c": 4.757, "beta": 99.38}, "sites": [["V", "2a", 0, 0, 0], ["V", "2a", 0.2746, 0, 0.8092], ["O", "2a", 0.1286, 0, 0.9129], ["O", "2a", 0.437, 0, 0.7314], ["O", "2a", 0.5245, 0, 0.2831], ["O", "2a", 0.7321, 0, 0.5197], ["O", "2a", 0.8333, 0, 0.051], ["H", "2a", 0.4635, 0, 0.5402], ["H", "2a", 0.6049, 0, 0.3817], ["H", "2a", 0.7744, 0, 0.3575]], "relaxed_in": "r²SCAN+U+rVV10 (U = 1 eV on V)", "starting_structure": "a calculated one from the Materials Project"}, "values": {"anisotropy_constant_MJ_per_m3": 0.025, "anisotropy_energy_meV_per_magnetic_atom": 0.0067, "easy_axis": "[0.17 −0.41 1]", "hard_axis": "[1 0.20 −0.69]", "direction_is_clear_of_the_known_error": false, "orbital_moments_μB": {"spins along [0.17 −0.41 1]": {"V1": -0.013, "V2": -0.032}, "spins along [0.02 1 0.17]": {"V1": -0.015, "V2": -0.036}}}, "ground_state": {"method": "r²SCAN+U+rVV10", "program": "dft", "energy_above_hull_meV_per_atom": 6, "magnetic_order": "antiferromagnetic"}, "notes_on_the_results": {"notes": ["These values may be far off, even in sign, since it is an insulator whose V has 1 of one spin's d orbitals, and none of the other's, over 80% full.", "Spin–orbit coupling is added to the collinear state by second variation. In r²SCAN the spin moments within atomic spheres are V1 ±0.93, V2 ±1.28, O1 ±0.17 μB. This calculation leaves out the U, so its moments and gap differ from the ground state's. Without spin–orbit coupling, and on a rough k-mesh, the gap is about 0.8 eV.", "The easiest direction comes out as [0.17 −0.41 1]. Spins along [0.02 1 0.17] cost 0.0067 meV per magnetic atom more, and along [1 0.20 −0.69], the hardest, 0.0958. The barrier between the first two is K = 0.0252 MJ/m³, to within about 0.0001 from the k-points and their smearing. K is less than semilocal functionals usually miss by in an insulator, so which direction is easier isn't settled. The order has less symmetry than the crystal, and this is for the domain whose spins are reversed by the shortest step along [110] and kept by that along [1 −1 0].", "In meV per magnetic atom, the energy along [0.02 1 0.17] less that along [0.17 −0.41 1] is made of −0.0038 from spin–orbit coupling in second variation and +0.0105 from the dipolar fields between the atoms (without a sample's shape). Half the change in each element's spin–orbit energy is V −0.0031, O −0.0007, H +0.0000. That splits what two elements cause together equally between them, and would add up to the first part if second order were exact.", "Orbital moments are means over a site's atoms, projected on orthogonalised (Löwdin) atomic orbitals, in second variation, and positive where parallel to the atom's spin.", "The dipolar part is summed over the spin density of the run without spin–orbit coupling. It leaves out each atom's field on itself, taking an atom to be all the points that lie nearest to it. With touching spheres as the atoms, it would be +0.0119 meV per magnetic atom, in place of +0.0105.", "In its projected form, r²SCAN sees the spin density only along the direction that is being tested, so a tilt of the spins away from that direction has no exchange field. Symmetry lets the spins cant when they lie along some of these directions. The projected form leaves out the energy of that canting, which can exceed the whole anisotropy, and reverse its sign. Second variation in the multicollinear form, which includes canting but can also give an ion a false anisotropy, above all one of spin ½, would make the whole energy along [0.02 1 0.17] less that along [0.17 −0.41 1] +0.042 meV per magnetic atom, in place of +0.007.", "The finest k-mesh has 800 points, with a smearing of 0.05 eV. The directions are compared by their free energies at that smearing. The PAW data and the cutoff, of 594 eV, are the defaults of the DFT code."]}, "run_times": {"this_property": ["r²SCAN single point, 2 runs (20 atoms, spin-polarised): 20 s (60 k-points) and 25 s (100 k-points) on 8 vCPUs (Intel Xeon).", "NumPy and SciPy, dipolar sum over the spin density: 8 s on 8 vCPUs (Intel Xeon).", "r²SCAN single point with force-theorem magnetic anisotropy, continued from the converged state, 2 runs (20 atoms, 100 k-points, 800-point k-mesh for the non-self-consistent bands, spin-polarised): 5.5 to 6.2 min each on 8 vCPUs (Intel Xeon).", "Together these used 1.7 vCPU-hours."]}}